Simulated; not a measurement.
{"formula": "Sc6Ru5Sn", "space_group": "Immm", "property": "Mössbauer parameters", "of": {"nucleus": "119Sn"}, "method": {"name": "r²SCAN", "program": "dft", "known_error": "In our tests its isomer shifts missed 27 measured ones by 0.12 mm/s on average, and its splittings were typically a quarter off, and too large for tin(II)."}, "notes": ["The parameters are for atoms at rest. Velocities are for the γ ray of 23.87 keV. The splitting has the sign of eQVzz, for the excited level's tabulated quadrupole moment Q of −132 mb (Stone, IAEA, INDC(NDS)-0833, 2021).", "The isomer shift is against CaSnO₃ or SnO₂, from the density at the nucleus by a straight line that is fitted to the measured shifts of 27 sites. How well it ranks similar crystals hasn't been tested.", "Spin–orbit coupling is left out, which can move the gradients at and beside Sn. In our tests it moved some heavy elements' by next to nothing, and Bi's in Bi₂Se₃ by over half."], "structure": {"cell": {"a": 4.564, "b": 6.613, "c": 13.639}, "sites": [["Sc", "4g", 0, 0.2254, 0], ["Sc", "8l", 0, 0.2623, 0.3256], ["Ru", "2b", 0, 0.5, 0.5], ["Ru", "4i", 0, 0, 0.1682], ["Ru", "4j", 0.5, 0, 0.3391], ["Sn", "2c", 0.5, 0.5, 0]], "relaxed_in": "r²SCAN", "starting_structure": "a calculated one from the Alexandria database"}, "values": {"sites": {"Sn": {"isomer_shift_mm_per_s": 1.73, "quadrupole_splitting_mm_per_s": -0.33, "Vzz_1e21_V_per_m2": 3.96, "asymmetry": 0.3, "Vzz_axis": "along b"}}}, "ground_state": {"method": "r²SCAN", "program": "dft", "energy_above_hull_meV_per_atom": 0, "magnetic_order": "none"}, "notes_on_the_results": {"notes": ["By Löwdin's projections, Sn's valence shell holds 1.36 s and 3.27 p electrons, of which the p orbital along the axis of Vzz holds 1.06 electrons, and the two across it 1.11 each on average. These counts move charge from anions to cations, so they compare only between sites with like neighbours, and to about 0.03 electron. In our tests an imbalance of under 0.2 electron followed the gradient poorly. In a few test crystals an s electron was worth about +3.6 mm/s of shift, and a p electron −0.4."]}, "run_times": {"this_property": ["r²SCAN single point with electric field gradients (12 atoms, 960 k-points): 19 s on 16 vCPUs (AMD EPYC).", "r²SCAN single point with electric field gradients (12 atoms, 432 k-points): 31 s on 4 vCPUs (AMD EPYC).", "r²SCAN single point (12 atoms, 432 k-points): 41 s on 4 vCPUs (AMD EPYC).", "Together these used 9.9 vCPU-minutes."]}}